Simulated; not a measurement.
{"formula": "Co2FeAl", "space_group": "P4/mmm", "property": "surface energy and work function", "of": {"face": "(1 0 0)", "termination": "half a plane of Co, with FeAl at 1.42 Å beneath it as cut"}, "method": {"name": "r²SCAN on a slab", "program": "dft", "known_error": "In our r²SCAN tests on four faces of Fe and Ni, work functions were 0.25 to 1.0 eV too low, and Fe's mean surface energy matched measurement; other magnets' are untested."}, "notes": ["The slab was started in the crystal's magnetic order, and no other was tried at the face.", "The surface stress is rough: in our test on one face of a metal, it went from 0.8 to 1.9 N/m with the mesh and the thickness.", "The moments are sizes, for each element's outermost atoms, however deep those lie. Each is within a sphere whose radius is about 0.4 of its atom's shortest bond, so a change in that bond at the face changes the value by that alone.", "The cut leaves half of one plane on each side, and a face that ends in a whole plane can have very different values.", "The slab is bare and stoichiometric. A learned potential (PET-OMat) chose its cut and starting positions, from which r²SCAN relaxed it. A reconstruction may have been missed, and no other thickness was tried.", "The remaining notes are on the crystal's structure and ground state.", "r²SCAN puts the magnetic metals Cr, Fe and Co too low in energy beside many of their compounds, so one that has been made can seem unstable, most of all where that element is among its competing phases.", "r²SCAN can give a metal moments that are too large, or that the real one lacks, and can choose the wrong order."], "values": {"surface_energy_J_per_m2": 2.73, "work_function_eV": 4.04, "tensile_surface_stress_averaged_over_directions_N_per_m": 1.2, "outer_atoms_move_out_from_slab_middle_A": {"Co": 0.02}, "moment_within_spheres_of_topmost_atoms_μB": {"Co": 2.04, "Fe": 3.12}, "their_moment_within_spheres_in_the_crystal_μB": {"Co": 1.33, "Fe": 3.0}}, "structure": {"cell": {"a": 2.843, "c": 5.649}, "sites": [["Co", "2g", 0, 0, 0.241], ["Fe", "1c", 0.5, 0.5, 0], ["Al", "1d", 0.5, 0.5, 0.5]], "relaxed_in": "r²SCAN", "starting_structure": "a calculated one from the Open Quantum Materials Database", "slab": {"atoms": 32, "thickness_A": 11.4, "surface_cell": {"a": 2.84, "b": 11.3, "gamma": 90.0}}}, "ground_state": {"method": "r²SCAN", "program": "dft", "energy_above_hull_meV_per_atom": 34, "magnetic_order": "ferromagnetic"}, "notes_on_the_results": {"notes": ["The cut breaks 24.9 Co–Al (2.49 Å), 24.9 Co–Fe (2.43 Å), 18.7 Co–Co (2.84 to 2.93 Å), 6.2 Al–Al (2.84 Å) and 6.2 Fe–Fe (2.84 Å) bonds per nm², for the two new faces together.", "Another cut of this face gives 2.77 J/m², as the mean of its two sides.", "The remaining notes are on the crystal's structure and ground state.", "The crystal lies 34 meV per atom above another structure of this formula, one from the Materials Project in space group Fm-3m."]}, "run_times": {"this_property": ["The learned potential PET-OMat, first guess at the structure, which DFT may not use (4 atoms): 7 s on 4 vCPUs (AMD EPYC).", "The learned potential PET-OMat, screening and relaxations of candidate slabs, 3 runs (at most 96 atoms): from 19 s (1 face) to 86 s (14 faces) on 16 vCPUs, summing to 2.1 min.", "r²SCAN relaxation in a fixed cell, 4 runs (spin-polarised, cell with vacuum): from 22 s (12 atoms, 169 k-points, 4 steps) to 94 s (32 atoms, 52 k-points, 5 steps) on 16 vCPUs (AMD EPYC), summing to 3.5 min.", "r²SCAN single point, 5 runs (spin-polarised): from 23 s (8 atoms, 2,185 k-points) to 1.7 min (32 atoms, 95 k-points, cell with vacuum) on 16 vCPUs (AMD EPYC), summing to 4.5 min.", "r²SCAN single point, 3 runs (4 atoms, spin-polarised): from 25 s (4,332 k-points) to 73 s (4,620 k-points) on 4 vCPUs (AMD EPYC), summing to 2.4 min.", "Together these used 2.9 vCPU-hours.", "These runs were for 4 cuts of its faces together."]}}